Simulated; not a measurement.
{"formula": "Ca4SiN4", "space_group": "P2_1/c", "property": "effective masses", "method": {"name": "r²SCAN without spin–orbit coupling or phonons, as the bare bands' conductivity masses, averaged over each edge's carriers at 300 K", "program": "The DFT code and BoltzTraP2 26.3.1", "known_error": "We have no test on bands as narrow as its holes', whose masses depend strongly on the functional, and whose real carriers often hop as small polarons, while in our tests the electrons' masses of 12 semiconductors were 8% off HSE06's."}, "notes": ["A carrier's mass is the harmonic mean over directions.", "The distance to the next band is the least at one k-point, among the states within 0.1 eV of the edge.", "The remaining notes are on the crystal's structure and ground state.", "The gap in r²SCAN is typically 20 to 30% too narrow, by our tests."], "caution": "The crystal's structure or ground state is in some doubt; see the notes after the results.", "values": {"electron_mass_mₑ": 0.57, "electron_masses_by_direction_mₑ": {"at 6° from c": 0.45, "along b": 0.62, "at 6° from the normal to the bc plane": 0.73}, "electron_density_of_states_mass_mₑ": 0.55, "effective_density_of_conduction_states_at_300_K_per_cm3": 1e+19, "conduction_bottom_at": "Γ", "distance_to_the_next_conduction_band_eV": 0.76, "hole_mass_mₑ": 5.5, "hole_masses_by_direction_mₑ": {"at 13° from c": 3.2, "at 13° from the normal to the bc plane": 8.2, "along b": 8.9}, "hole_density_of_states_mass_mₑ": 4.9, "effective_density_of_valence_states_at_300_K_per_cm3": 2.8e+20, "valence_top_at": "Γ", "distance_to_the_next_valence_band_eV": 0.01}, "structure": {"cell": {"a": 9.138, "b": 5.958, "c": 10.952, "beta": 116.29}, "sites": [["Ca", "4e", 0.0459, 0.0805, 0.3787], ["Ca", "4e", 0.149, 0.0776, 0.154], ["Ca", "4e", 0.3548, 0.6514, 0.2317], ["Ca", "4e", 0.4194, 0.244, 0.4563], ["Si", "4e", 0.233, 0.6464, 0.4516], ["N", "4e", 0.0941, 0.7458, 0.5114], ["N", "4e", 0.1626, 0.0684, 0.8256], ["N", "4e", 0.3001, 0.621, 0.8885], ["N", "4e", 0.3984, 0.5306, 0.6047]], "relaxed_in": "r²SCAN", "starting_structure": "a measured one from the Crystallography Open Database"}, "ground_state": {"method": "r²SCAN", "program": "dft", "energy_above_hull_meV_per_atom": 0, "magnetic_order": "none"}, "notes_on_the_results": {"notes": ["The remaining notes are on the crystal's structure and ground state.", "Learned potentials relaxed some other structures of this formula and put them higher, and DFT didn't calculate them, so one may still be lower."]}, "run_times": {"this_property": ["r²SCAN single point with band energies, 6 runs (36 atoms, 24 k-points): from 8 s (bands at 5 k-points) to 45 s (bands at 320 k-points) on 16 vCPUs (AMD EPYC), summing to 2.9 min.", "BoltzTraP2, band interpolation and Boltzmann transport (36 atoms, 11 bands, 419 irreducible k-points): 14 s on 4 vCPUs (Intel Xeon).", "Together these used 48 vCPU-minutes."]}}